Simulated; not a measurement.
{"formula": "Sr3BiN", "space_group": "Pm-3m", "property": "point defect", "of": {"defect": "C on Bi's site"}, "method": {"name": "r²SCAN+rVV10 supercell at one k-point, searched from several starting structures in PBEsol, corrected for its size, and set against HSE06's band edges", "program": "VASP 6.6.1, with our DFT code for the band edges and the permittivity, and pydefect 0.10.1 for the correction", "known_error": "Twenty-four acceptors' levels were 0.26 eV from measured ones on average, and mostly too deep; formation energies were 0.5 eV off for Schottky and Frenkel pairs, nearly all in halides, and a like calculation of neutral oxygen vacancies was 0.8 eV off."}, "notes": ["Charges from +1 to −1 were calculated, in a supercell of 50 atoms whose images lie 11.6 Å apart. There, at one mean-value k-point, away from Γ, VASP relaxed eleven defect structures with PBEsol, and then, with r²SCAN+rVV10, the best at each charge that the defect held. A relaxation stops, often at its first step in the second functional, once it is predicted to gain under 4 meV more in the first or 8 meV in the second, and that gain is counted. One that runs out of steps may have up to 50 meV left. The size correction (after Kumagai and Oba) uses a static permittivity of 28.", "N₂ is taken as no richer than at 1000 K and 1 bar, and all else is at 0 K.", "The remaining notes are on the crystal's structure and ground state.", "The ground state's two gaps alone don't show whether spin–orbit coupling has inverted the bands.", "Without spin–orbit coupling, the gap in r²SCAN+rVV10 of a compound of Pb, Bi or Po can be far wider than the real one, as it is in PbTe and Bi₂Te₃.", "With spin–orbit coupling a gap in r²SCAN+rVV10 is usually too narrow, unless the bands are inverted, so it needn't be nearer the real one than the gap without."], "caution": "Some of these results are doubtful; see the notes after them.", "values": {"host_band_gap_eV": 0.92, "stable_charges": [1, 0, -1], "transition_levels": [{"charges": "+1/0", "above_valence_band_eV": 0.08, "below_conduction_band_eV": 0.84}, {"charges": "0/-1", "above_valence_band_eV": 0.45, "below_conduction_band_eV": 0.47}], "formation_energy_with_fermi_level_at_valence_band_top_eV": {"+1": 3.7, "0": 3.78, "-1": 4.23}, "formation_energy_with_fermi_level_in_mid_gap_eV": 3.77, "growth_for_these_energies": {"favours_the_defect": "most", "chemical_potentials_from_elements_at_0_K_eV": {"C": -0.32, "Bi": -3.38}, "in_equilibrium_with": ["elemental Sr", "solid Sr₂C₃ from our own calculations", "solid Sr₂N from the Materials Project"]}, "unpaired_electrons": {"+1": 2, "0": 1, "-1": 0}, "capture_of_a_carrier": {"charge_before": 0, "captures": "electron", "zero_phonon_line_eV": 0.47, "relaxation_energy_eV": 0.38, "mean_phonon_energy_meV": 27, "huang_rhys_factor": 14.2, "classical_barrier_to_nonradiative_capture_eV": 0.01, "emission_peak_if_radiative_eV": null, "emission_width_at_300_K_eV": null}}, "structure": {"cell": {"a": 5.199}, "sites": [["Sr", "3c", 0, 0.5, 0.5], ["Bi", "1a", 0, 0, 0], ["N", "1b", 0.5, 0.5, 0.5]], "relaxed_in": "r²SCAN+rVV10", "starting_structure": "a calculated one from the Materials Project"}, "ground_state": {"method": "r²SCAN+rVV10", "program": "our DFT code", "energy_above_hull_meV_per_atom": 0, "magnetic_order": "none"}, "notes_on_the_results": {"notes": ["Aligned by the mean electrostatic potential, HSE06's valence-band top lies 0.35 eV below r²SCAN+rVV10's, and its conduction-band bottom 0.08 eV above r²SCAN+rVV10's, whose gap is 0.49 eV with the supercell's settings. These values leave out spin–orbit coupling, which narrows the ground state's gap by 0.21 eV. Unless it is said below, a deep level stays put while those edges move, so its depth changes by that edge's shift.", "At a charge of −1, it has 7 Sr at 2.78 to 3.77 Å, where Bi had 12 Sr at 3.68 Å (of which 5 Sr are now 3.95 to 4.54 Å away), and lies 0.9 Å off the site. At a charge of 0, with one unpaired electron and 77% of the atoms' spin on one C, it has 6 Sr at 2.77 to 3.68 Å, where Bi had 12 Sr at 3.68 Å (of which 6 Sr are now 3.94 to 4.65 Å away), and lies 1.0 Å off the site. At a charge of +1, with two unpaired electrons and 71% of the atoms' spin on one C, it has 6 Sr at 2.87 to 3.66 Å, where Bi had 12 Sr at 3.68 Å (of which 6 Sr are now 3.99 to 4.64 Å away), and lies 0.9 Å off the site.", "At a charge of 0 the defect can capture an electron from the conduction-band bottom, which frees 0.47 eV. The atoms then move, by 3.4 amu^½ Å in mass-weighted distance, and give 0.38 eV to phonons, so the emission peaks at 0.09 eV. Of that relaxation, 0.15 eV is the correction for the cell's size, mostly for the ions' polarisation beyond it. The motion and its forces are only those within the cell. By the forces that set off that motion, the phonons' mean energy is 27 meV, and so the Huang–Rhys factor is 14. That makes the band 0.24 eV wide at half its height in the cold, and 0.34 eV at 300 K. The two states' parabolas cross 0.01 eV up, which is the classical barrier to capture without light. Any error in HSE06's gap passes into these energies. Stiff modes rule the phonons' mean energy, so the Huang–Rhys factor is a lower bound. By these energies so much of what the capture frees goes to phonons that it would hardly give light, so its peak and width are only for information. In our tests in GaN, this method's emission peaks were 0.15 to 0.9 eV too low.", "At a charge of +1 at least one starting structure didn't settle, or rearranged the whole cell, and is left out.", "The level (+1/0) lies inside r²SCAN's own valence band, and would leave the gap if it moved with that edge to HSE06's. The level (+1/0) lies so near the valence-band top that the charge +1 may not be stable. Each charge's spin was chosen at a k-point that splits degenerate levels, and in PBEsol unless another came close there, so a higher one may be the true one. Only the nearest neighbours are listed, so longer bonds may be left out.", "The remaining notes are on the crystal's structure and ground state.", "Learned potentials relaxed some other structures of this formula and put them higher, and DFT didn't calculate them, so one may still be lower."]}, "run_times": {"this_property": ["Our DFT code, r²SCAN single point, 2 runs (5 atoms): 5 s (54 k-points) and 6 s (256 k-points) on 4 vCPUs (AMD EPYC).", "Our DFT code, r²SCAN single point with band energies, 3 runs (5 atoms): from 5 s (256 k-points, bands at 2 k-points) to 10 s (256 k-points, bands at 44 k-points) on 4 vCPUs (AMD EPYC), summing to 21 s.", "Our DFT code, HSE06 single point (5 atoms, 108 k-points): 14 s on 16 vCPUs (AMD EPYC).", "Our DFT code, r²SCAN DFPT Γ-point phonons, permittivity and Born charges with their ground state (5 atoms, 256 k-points, 2,048-point k-mesh for the density and further k-points of its own for the field's response): 26 s on 16 vCPUs (AMD EPYC).", "pydefect, finite-size charge corrections, 19 runs: 2 to 3 s each on 4 vCPUs (AMD EPYC), summing to 49 s.", "Its runs, timed or not, include those on the perfect crystal, and any on an element, but not those behind its hull of competing phases."]}}